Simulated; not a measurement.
{"formula": "Sr2CoFeO6", "space_group": "I4/mmm", "property": "orbital make-up of the electronic states", "method": {"name": "r²SCAN+U (U = 2.3 eV on Co and 2.5 eV on Fe), with Löwdin's projections of the states", "program": "our DFT code", "known_error": "In our tests on eleven compounds of Cr to Ni, VASP's U, which acts on other orbitals than our DFT code's, gave the d states 1 to 9 points more of the valence edge, in one made the lowest empty state another band's, and moved the d states' centre up by up to 0.4 eV and the anion's p down by up to 0.6 in the five where those were compared, while another choice of orbitals often changes a share by 10 to 60% of itself."}, "notes": ["Our DFT code projects the states on free atoms' orbitals, made orthogonal by Löwdin's method, and our own script averages over energy, so counts and shares are approximate.", "A shell's centre is the mean energy of the middle 80% of its filled states, over all its element's atoms, and its marks are the means around their 10% and 90% points. Its count includes its share of the bonds, so a formally empty shell has one too.", "What a shell has below the lowest energy that is counted, as in the 2s bands of N, O and F, is left out, so its count can be short.", "Energies are from the Fermi level, and states are counted down to −12 eV. A shell may have gaps between its marks, so its centre is a mean and needn't be a level. Weight in a distant band can pull a mark far out, and the centre too.", "The U lowers the filled states of the shell that it acts on and raises the empty ones, so these figures depend on its size.", "Densities of states are of both spins, and are converged to about 5%, except beside narrow peaks and in dips. Those at the Fermi level are averaged over about 0.1 eV, so beside a steep edge they take in its tail.", "The rest of the states lies in shells that aren't named, such as most elements' outer s, or in no orbital, as between the atoms. Most metals' empty p shells aren't projected on, so their neighbours' counts and shares take in part of that weight.", "The empty d shell of Sr is projected on for the shares, and not for the counts.", "The d shell of Sr is wide enough to take in part of the neighbours' states, so its weight at the Fermi level can be too high.", "The remaining notes are on the crystal's structure and ground state.", "r²SCAN+U can choose the wrong magnetic order, or give one to a crystal that really has none."], "caution": "The crystal's structure or ground state is in some doubt; see the notes after the results.", "values": {"filled_shells": {"Co 3d": {"electrons_per_atom": 6.8, "centre_eV": -5.01, "lower_mark_eV": -7.1, "upper_mark_eV": -1.6}, "Fe 3d": {"electrons_per_atom": 5.6, "centre_eV": -5.76, "lower_mark_eV": -7.1, "upper_mark_eV": -2.1}, "O 2p": {"electrons_per_atom": 5.1, "centre_eV": -2.53, "lower_mark_eV": -5.6, "upper_mark_eV": -0.7}}, "states_at_the_fermi_level_per_eV_per_atom": 0.12, "mean_states_per_eV_per_atom_in_ranges_from_the_fermi_level": {"−1.5 to 0 eV": 0.76, "−0.3 to 0 eV": 0.21, "0 to 0.3 eV": 0.075, "0 to 1.5 eV": 0.22}, "shares_at_the_fermi_level_percent": {"O 2p": 79, "Fe 3d": 9, "Co 3d": 8, "Sr 4d": 1, "the rest": 4}, "states_at_the_fermi_level_per_eV_per_atom_of_its_element": {"Sr 4d": 0.003, "Co 3d": 0.091, "Fe 3d": 0.099, "O 2p": 0.15}}, "structure": {"cell": {"a": 5.492, "c": 7.56}, "sites": [["Sr", "4d", 0, 0.5, 0.25], ["Co", "2a", 0, 0, 0], ["Fe", "2b", 0, 0, 0.5], ["O", "4e", 0, 0, 0.2367], ["O", "8h", 0.2592, 0.2592, 0]], "relaxed_in": "r²SCAN+U (U = 2.3 eV on Co and 2.5 eV on Fe)", "starting_structure": "a calculated one from the Alexandria database"}, "ground_state": {"method": "r²SCAN+U", "program": "our DFT code", "energy_above_hull_meV_per_atom": 32, "magnetic_order": "ferromagnetic"}, "notes_on_the_results": {"notes": ["Within 1.5 eV of the Fermi level the density of states, per eV and atom and averaged over about 0.1 eV, is highest (1.13) at −1.10 eV. It stays above half of that from −2.28 to −0.33 eV, which reaches beyond those 1.5 eV. Within 1.5 eV of the Fermi level it is lowest (0.069) at +0.20 eV.", "The remaining notes are on the crystal's structure and ground state.", "The Co and Fe ions lie on a symmetry axis and, by a rough count from the net moment, may have their d level partly filled, and no run started from a Jahn–Teller distortion that alternates from ion to ion. So r²SCAN+U could have missed a gap that needs such a distortion, or an order of the orbitals or charges.", "The electrons with a U may settle in several states, and this is the lowest that a search found in this cell.", "The crystal comes out as a metal with its U, which suits insulators: a U favours moments, and an order of charges or orbitals that would open a gap can be missed."]}, "run_times": {"this_property": ["Our DFT code, r²SCAN+U single point with density of states, 2 runs (10 atoms, 9×9×9 k-mesh, 17×17×17 k-mesh for the density of states, spin-polarised): 39 to 46 s each on 16 vCPUs (AMD EPYC).", "Of these, the runs added for the analysis of the shells (methods run: r²SCAN+U) used 10 vCPU-minutes.", "Of these, the runs added for the analysis of the Fermi level (methods run: r²SCAN+U) used 12 vCPU-minutes.", "A calculation may also rest on runs that weren't added for it."]}}